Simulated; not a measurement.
{"formula": "Au3P", "space_group": "Pmmn", "property": "optical response and colour of a metal", "method": {"name": "r²SCAN", "program": "dft", "known_error": "In our tests on 21 metals, its reflectance near 633 nm missed the measured one by 4 percentage points in the median, but by 19 to 28 in copper, TiN and AuAl₂, and in an earlier test by 38 in VN."}, "notes": ["The spectrum is that of independent particles, without local fields or spin–orbit coupling. The free electrons' damping isn't calculated, but taken as 0.1 eV. The transitions between bands are smeared by 0.1 eV, and their lifetimes, which would smooth peaks and dips, are left out.", "A reflectance is a flat surface's at normal incidence, and the colour is that of its mirror reflection in daylight. They and ε are means over polarisations. The film is free-standing and has that mean ε, and the sunlight is AM1.5G. The sphere is far smaller than the wavelength, and a value for a range is a mean over photon energy.", "r²SCAN puts the filled d bands of Au too high, so any transitions from them begin too low, in a true metal by some tenths of an eV.", "The lowest plasmon is taken as the first energy at which ε₁ rises through zero with an ε₂ under 2, or under 5 if that zero is sharp. The strongest peak of energy loss can lie far higher. Over 8 eV ε₁ often grazes zero, so the plasmon can be many eV wide, and another zero could have counted. Its energy hasn't been tested against measurement."], "caution": "The crystal's structure or ground state is in some doubt; see the notes after the results.", "values": {"unscreened_plasma_energy_of_free_electrons_eV": 4.24, "least_unscreened_plasma_energy_over_polarisations_eV": 3.31, "polarisation_of_plasmon_and_onset": "along a", "lowest_plasmon_eV": 11.19, "interband_onset_eV": null, "reflectance_percent": {"450 nm": 54, "550 nm": 62, "633 nm": 60, "650 nm": 60}, "permittivity_at_633_nm": {"ε1": -4.0, "ε2": 27}, "interband_ε2": {"0.5 eV": 47, "0.75 eV": 36, "1 eV": 40, "1.25 eV": 32, "1.5 eV": 27, "2 eV": 26, "3 eV": 10, "5 eV": 7.4}, "plasmonic_quality_−ε1/ε2_at_633_nm": 0.15, "colour_CIELAB": {"L*": 82, "a*": -2, "b*": 6, "C*": 6}, "sunlight_absorbed_by_an_opaque_piece_percent": 39, "daylight_through_a_10_nm_film_percent": 20, "width_of_hyperbolic_range_eV": 0.0, "absorption_of_a_small_sphere_in_water_um2_per_um3": {"400 to 700 nm": 17, "700 to 1350 nm": 4.6}, "mean_interband_ε2_from_800_to_2500_nm": 35}, "structure": {"origin_choice": 2, "cell": {"a": 2.992, "b": 8.14, "c": 6.061}, "sites": [["Au", "2a", 0.25, 0.25, 0.2419], ["Au", "4e", 0.25, 0.061, 0.6762], ["P", "2b", 0.25, 0.75, 0.1053]], "relaxed_in": "r²SCAN", "starting_structure": "a guess, made by putting other elements into a known structure and scaling its cell"}, "ground_state": {"method": "r²SCAN", "program": "dft", "energy_above_hull_meV_per_atom": 264, "magnetic_order": "none"}, "notes_on_the_results": {"notes": ["The free electrons' plasma energy is 4.24 eV (5.4 along a, 3.3 along b and 3.7 along c). The plasmon is given for light polarised along a, where the crystal conducts best. That polarisation's ε₁ first rises through zero at 1.39 eV, but with an ε₂ of 26 that is too damped to count as a plasmon. The lowest zero that is sharp, or has little loss, is the plasmon at 11.19 eV.", "For light polarised along a, the ε₂ of the transitions between bands is already over 1 at 0.3 eV, the lowest energy that is looked at, so no onset is given. A clear window, in which it stays under 1 just above the plasmon, is looked for only where the plasmon lies under 5 eV.", "At 633 nm, depending on the polarisation, it reflects 66% along a, 59% along b and 56% along c, a contrast of 9 points by the unrounded values.", "The absorption of a small sphere of it in water has no strong, clear peak between 0.5 and 5 eV, but rises to 66 μm² per μm³ by 5 eV. The sphere's plasmon needs ε₁ near −3.5 and a small ε₂.", "From 3.02 eV to 4.63 eV, ε₁ is negative for one polarisation and positive for another, and that is the widest of several such stretches. But to count as hyperbolic it has to be larger in size than ε₂ in both, and no such range is 0.05 eV wide. Within that stretch it comes nearest at 3.92 eV, where ε is −4.1 + 7.3i along a, 2.2 + 8.5i along b and −1.7 + 8.4i along c.", "The remaining notes are on the crystal's structure and ground state.", "The crystal's relaxation moved far from the starting structure.", "Started from a learned potential's guess instead, DFT relaxes the crystal into another form, with space group Pmmn and 20.15 Å³ per atom, which is 4 meV per atom lower."]}, "run_times": {"this_property": ["r²SCAN single point with independent-particle optics (8 atoms, 400 k-points, 200-point k-mesh for the optics, 108 bands, k·p interpolation between the k-points): 67 s on 4 vCPUs (AMD EPYC)."]}}